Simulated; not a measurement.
{"formula": "CdO2", "space_group": "Pa-3", "property": "lattice thermal conductivity", "of": {"temperature_K": 600}, "method": {"name": "the phonons' Boltzmann equation with three-phonon, four-phonon and isotope scattering, and wave-like tunnelling between branches, on forces from r²SCAN", "program": "The DFT code, phono3py 4.13 and FourPhonon 1.3, with our own scripts for the force constants", "known_error": "In our tests near 300 K, some in PBEsol, crystals that were too anharmonic for this method or had imaginary modes came out at 0.3 to 4 times the measured value."}, "notes": ["Wavevectors q are in the reciprocal axes of the conventional cell.", "The remaining notes are on the crystal's structure and ground state.", "The gap of an oxide of Zn, Cd, In or tetravalent Sn in r²SCAN is often half the real one."], "caution": "Some of these results are doubtful; see the notes after them.", "structure": {"cell": {"a": 5.314}, "sites": [["Cd", "4a", 0, 0, 0], ["O", "8c", 0.4193, 0.4193, 0.4193]], "relaxed_in": "r²SCAN", "starting_structure": "a calculated one from the Materials Project"}, "values": {"conductivity_W_per_m_K": null}, "ground_state": {"method": "r²SCAN", "program": "dft", "energy_above_hull_meV_per_atom": 177, "magnetic_order": "none"}, "notes_on_the_results": {"notes": ["The conductivity isn't settled, since in displacements as large as thermal motion's at 600 K the cubic forces are 30.3% of the harmonic ones, and we trust force constants of the lattice at rest only up to 30%. Its phonons' widths are on average 5.4% of their frequencies. The fitted force constants give no imaginary phonon.", "The solution itself came to 4.58 W/(m K), as a mean over directions. That and the figures below may be far off, and count as no values. In our tests, crystals that were too anharmonic mostly came out at 0.4 to 0.9 times their measured conductivities, but CuI at 4 times. The force constants were fitted to the forces in 62 randomly displaced supercells, with Born charges found by perturbation theory with r²SCAN.", "The heat capacity is 3.10 MJ/(m³ K). In displacements as large as classical thermal motion's, the cubic forces are 30% of the harmonic ones. The strongest bonds set that figure, which says little of a loosely held atom. Over all the modes, most of which carry little heat, the phonons' widths are on average 5.4% of their frequencies, and would be 3.2% without four-phonon scattering. Four-phonon collisions make 14% of the scattering of those that carry the heat.", "Half of the heat is carried by phonons below 56 cm⁻¹, and nine tenths below 154, in a spectrum that reaches 873 and whose widest gap runs from 405 to 869. Half is carried by free paths of over 19 nm, in modes that hold 1.0% of the heat capacity. Half is carried by phonons that are faster than 2.3 km/s, and half by those that live longer than 8.8 ps. These medians follow whichever modes still carry the heat, so more scattering can raise them.", "By frequency, in steps of 25 cm⁻¹ from zero, the shares of the heat are 14, 26, 22, 12, 9, 6, 5, 0 and 1%, with 5% above 225. By branch, counted from the lowest at each wavevector, the first 6 carry 27, 18, 21, 2, 2 and 2%, and the other 30 together 28%.", "These are the 8 modes with the largest shares of the heat on this mesh of 729 wavevectors, each with its number of equivalent wavevectors, its frequency, speed and lifetime, and their joint share: branch 3 at q = (1/9, 1/9, 0), ×12, 51 cm⁻¹, 5.0 km/s, 16 ps, 6.8%; branch 3 at q = (1/9, 0, 0), ×6, 38 cm⁻¹, 5.3 km/s, 24 ps, 6.8%; branch 1 at q = (1/9, 1/9, 0), ×12, 23 cm⁻¹, 2.3 km/s, 52 ps, 4.8%; branch 1 at q = (1/9, 0, 0), ×6, 16 cm⁻¹, 2.3 km/s, 84 ps, 4.5%; branch 2 at q = (1/9, 0, 0), ×6, 16 cm⁻¹, 2.3 km/s, 84 ps, 4.5%; branch 3 at q = (1/9, 1/9, 1/9), ×8, 62 cm⁻¹, 4.9 km/s, 12 ps, 3.0%; branch 2 at q = (1/9, 1/9, 0), ×12, 26 cm⁻¹, 2.6 km/s, 24 ps, 2.8%; branch 1 at q = (2/9, 1/9, 0), ×12, 36 cm⁻¹, 2.2 km/s, 29 ps, 1.9%. The modes nearest Γ also stand for the longer waves that the mesh misses, so their shares, and those of the lowest frequencies, depend on the mesh.", "It would be 15% higher without four-phonon scattering, 1% higher with one isotope of each element, and 1% higher by relaxation times. Tunnelling between modes gives 10% of it, or 0.44 W/(m K), which is left out of the shares of the heat above. Our own correction for the longest sound waves, which phono3py's mesh samples poorly, gives 12% of the conductivity. In grains of 100 nm, whose walls scatter every phonon, it is 3.41 W/(m K), or 74% as much. That includes 0.44 W/(m K) of tunnelling, which was calculated again with the walls' scattering added to the modes' widths. Of the heat in those grains, tunnelling aside, half is carried below 75 cm⁻¹ and nine tenths below 167, and the lowest three branches carry 54%. Tunnelling isn't calculated again for the mean values without four-phonon scattering and with one isotope of each element, but is held at 0.44 W/(m K).", "By the fitted force constants, the lowest optical mode at Γ is 81 cm⁻¹, with 89% of its kinetic energy on Cd and 11% on O; and the lowest mode of the waves that double the cell, at X, is 63 cm⁻¹, moving the atoms mostly across the wavevector, with 84% of its kinetic energy on Cd and 16% on O. A mode can be low because its atoms are heavy, so these shares needn't show which atom is held most loosely.", "At 600 K its phonons are strongly damped. Heat then also shifts their frequencies, which is left out, and can change the value by a third or more.", "A separate calculation of its harmonic spectrum, by frozen waves, found no imaginary mode at its own wavevectors."]}, "run_times": {"this_property": ["Drawing of randomly displaced supercells: 1 s on 4 vCPUs (AMD EPYC).", "r²SCAN single point, 17 runs: from 7 s (48 atoms, 12 k-points) to 22 s (60 atoms, 12 k-points) on 16 vCPUs, summing to 3.3 min.", "r²SCAN single point, 49 runs: from 9 s (36 atoms, 9 k-points) to 2.7 min (60 atoms, 12 k-points) on 4 vCPUs, summing to 31 min.", "r²SCAN DFPT permittivity and Born charges with their ground state (12 atoms, 5×5×5 k-mesh, further k-points of its own for the field's response): 16 s on 4 vCPUs (Intel Xeon 6975P-C).", "phono3py and FourPhonon, phonon Boltzmann transport with three-phonon scattering and randomly sampled four-phonon processes, after a fit of force constants to given forces (12 atoms, 729 three-phonon q-points): 72 s on 16 vCPUs (Intel Xeon).", "Together these used 3.3 vCPU-hours."]}}